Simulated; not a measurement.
{"formula": "Y6Rh2Al", "space_group": "Immm", "property": "Bader charges", "method": {"name": "r²SCAN, with Bader's analysis of the density", "program": "our DFT code", "known_error": "In our tests on over 100 crystals, our DFT code's and VASP's mean charges of an element differed by 0.01 e in the median, and by about 0.3 e at most, in perchlorates, where our DFT code's match a calculation with all the electrons."}, "notes": ["Sites are numbered by element in the order of the structure's list, and are given only where an element's atoms differ by 0.05 e or more.", "A Bader charge is not an oxidation state: in a salt it's usually smaller, and in an alloy it also counts how the atoms share the space.", "Our own script averages the atoms' charges, and gives any maximum of the density on a bond between two like atoms of a non-metal or metalloid to those atoms.", "Electrons between the atoms, as in an electride, count as an atom's unless the density has a maximum there."], "values": {"mean_charges_e": {"Y": 1.16, "Rh": -2.37, "Al": -2.22}, "charges_of_unlike_sites_e": {"Y1": 0.88, "Y2": 1.27, "Y3": 1.33, "Al1": -2.54, "Al2": -1.91}, "mean_basin_volumes_Å3": {"Y": 21.2, "Rh": 31.8, "Al": 40.8}}, "structure": {"cell": {"a": 9.38, "b": 9.607, "c": 10.268}, "sites": [["Y", "8l", 0, 0.304, 0.2379], ["Y", "8m", 0.1913, 0, 0.1713], ["Y", "8n", 0.2844, 0.3206, 0], ["Rh", "4g", 0, 0.1723, 0], ["Rh", "4i", 0, 0, 0.3699], ["Al", "2b", 0, 0.5, 0.5], ["Al", "2d", 0.5, 0, 0.5]], "relaxed_in": "r²SCAN", "starting_structure": "a calculated one from the Alexandria database"}, "ground_state": {"method": "r²SCAN", "program": "our DFT code", "energy_above_hull_meV_per_atom": 5, "magnetic_order": "none"}, "run_times": {"this_property": ["Our DFT code, r²SCAN single point with Bader charges (18 atoms, 192 k-points): 21 s on 16 vCPUs (AMD EPYC)."]}}